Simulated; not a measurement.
{"formula": "SrNiF6", "space_group": "R-3m", "property": "point defect", "of": {"defect": "Y on Sr's site"}, "method": {"name": "DD-RSH-CAM supercell at one k-point, with the atoms held where r²SCAN left them after a search in PBEsol, and corrected for its size", "program": "VASP 6.6.1, with our DFT code for the band gap and the permittivities, and pydefect 0.10.1 for the correction", "known_error": "Seventeen donors' levels were 0.19 eV from measured ones on average, but the six deeper than 0.1 eV were 0.4 off and the worst 1.7."}, "notes": ["Charges from +1 to −1 were calculated, in a supercell of 72 atoms whose images lie 9.7 Å apart. There, at one mean-value k-point, away from Γ, VASP relaxed eleven defect structures with PBEsol, and then, with r²SCAN, the best at each charge that the defect held. A relaxation stops, often at its first step in the second functional, once it is predicted to gain under 4 meV more in the first or 8 meV in the second, and that gain is counted. One that runs out of steps may have up to 50 meV left. The size correction (after Kumagai and Oba) uses a static permittivity of 7.5 to 10.2 by axis.", "VASP then ran DD-RSH-CAM on three of the defect's structures and on the perfect cell, with the atoms held. Those are the states that were stable in r²SCAN or might become so, and the hybrid hasn't tested any other charge. The valence-band top is the perfect cell's highest level, moved by r²SCAN's step from its k-point to the true top, and the gap of 7.3 eV is DD-RSH-CAM's by our DFT code. DD-RSH-CAM's share of exact exchange falls from 100% at short range to 33% at long range, which is the inverse of the crystal's electronic permittivity, and is half way between at 0.3 Å. Where a band edge is made of d levels whose shell isn't full, DD-RSH-CAM's gap can be far too wide: by 1 to 3 eV in the monoxides from MnO to NiO (Liu et al., 2020, J. Phys.: Condens. Matter 32, 015502). In our tests it is 0.7 eV too wide in TiO₂, whose shell is empty, and in LiCoO₂, whose cobalt has no moment, it is 6.5 eV where HSE06 gives 4.2.", "Only the nearest neighbours are listed, so longer bonds may be left out. The host's Ni may turn high-spin beside a defect, which wasn't sought, so lower states may have been missed.", "The remaining notes are on the crystal's structure and ground state.", "The gap of a halide in r²SCAN is typically 25 to 35% too narrow, by our tests."], "caution": "Some of these results are doubtful; see the notes after them.", "structure": {"cell": {"a": 7.106, "c": 6.625}, "sites": [["Sr", "3a", 0, 0, 0], ["Ni", "3b", 0, 0, 0.5], ["F", "18h", 0.115, 0.885, 0.6614]], "relaxed_in": "r²SCAN", "starting_structure": "a measured one from the Crystallography Open Database"}, "values": {"host_band_gap_eV": 7.35, "stable_charges": null, "transition_levels": [{"charges": "+1/0", "above_valence_band_eV": null, "below_conduction_band_eV": null}]}, "ground_state": {"method": "r²SCAN", "program": "our DFT code", "energy_above_hull_meV_per_atom": 0, "magnetic_order": "none"}, "notes_on_the_results": {"notes": ["As the Fermi level rises through the gap, the defect's charge seems to go from +1 to 0. (+1/0) isn't settled, and came out 2.44 eV above the valence-band top and 4.90 eV below the conduction-band bottom. No negative state was found to be stable in the gap (but no starting structure put a second electron into the first one's distortion).", "Counting from the valence-band top, the study from r²SCAN's energies, in HSE06's gap of 3.9 eV, has (+1/0) at 2.24 eV. That puts (+1/0) 1.70 eV below HSE06's conduction-band bottom. That study's energy at a charge of 0 isn't plain r²SCAN's, whose self-interaction tends to spread a carrier. The trapped electron's energy is taken from its orbital, as calculated in the same structure without that carrier.", "At a charge of +1, it has 12 F at 2.37 to 2.87 Å, where Sr had 12 F at 2.65 to 2.69 Å. At a charge of 0, with one unpaired electron, it has 11 F at 2.24 to 2.78 Å, where Sr had 12 F at 2.65 to 2.69 Å (of which 1 F is now 2.90 Å away), and lies 0.3 Å off the site.", "At a charge of 0, DD-RSH-CAM leaves a force of 1.4 eV/Å, net of any in the perfect cell, on an atom, so that state might gain up to some tenths of an eV by relaxing. With self-interaction taken out, the study in r²SCAN traps an electron 1.70 eV from the conduction-band bottom, at a charge of 0. Methods can differ by half an eV or more on such a carrier, even on one structure.", "At a charge of 0 the host's own atoms have taken moments in the hybrid, which the runs without spin lack. That can make it far too stable, so these levels and energies can't be trusted. At a charge of −1 the extra electrons spread widely from each of the search's usual starting structures that settled in PBEsol, whose conduction band lies too low. A DX centre isn't ruled out.", "The remaining notes are on the crystal's structure and ground state.", "An estimate puts this formula's other structure higher. It rests on a stored DFT result in our DFT code's r²SCAN."]}, "run_times": {"this_property": ["Our DFT code, r²SCAN DFPT permittivity and Born charges with their ground state (8 atoms, 160 k-points, further k-points of its own for the field's response): 22 s on 4 vCPUs (AMD EPYC).", "Our DFT code, RPA@r²SCAN dielectric matrix at one q-point with its ground state (8 atoms, 2×2×2 k-mesh, 867 empty bands, 150 eV screening cutoff): 10 s on 4 vCPUs (AMD EPYC).", "Our DFT code, DD-RSH-CAM single point (8 atoms, 5×5×5 k-mesh): 23 s on 16 vCPUs (AMD EPYC).", "Our DFT code, DD-RSH-CAM's screened stand-in single point with band energies (8 atoms, 5×5×5 k-mesh, bands at 3 k-points): 36 s on 16 vCPUs (AMD EPYC).", "Our DFT code, r²SCAN single point (8 atoms, 100 k-points): 7 s on 4 vCPUs (AMD EPYC).", "Our DFT code, HSE06 single point with band energies (8 atoms, 5×5×5 k-mesh, bands at 3 k-points): 30 s on 16 vCPUs (AMD EPYC).", "Our DFT code, r²SCAN single point with band energies (8 atoms, 176 k-points, bands at 4 k-points): 6 s on 4 vCPUs (AMD EPYC).", "Our DFT code, r²SCAN DFPT Γ-point phonons, permittivity and Born charges with their ground state (8 atoms, 160 k-points, further k-points of its own for the field's response): 22 s on 16 vCPUs (AMD EPYC).", "pydefect, finite-size charge corrections, 20 runs: 2 to 4 s each on 4 vCPUs (AMD EPYC), summing to 61 s.", "Its runs, timed or not, include those on the perfect crystal, and the semilocal search for the defect's structures."]}}